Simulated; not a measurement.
{"formula": "LiCmMo2O8", "space_group": "I-4", "property": "electric field gradients and quadrupole couplings", "method": {"name": "r²SCAN", "program": "dft", "known_error": "In our tests on 74 crystals, none a known magnet or with a U, 83 quadrupole couplings lay typically 10% from the measured ones, but small ones can be far off, and in four salts with nearly degenerate d orbitals Fe's Mössbauer splittings were mostly 1.6 to 3 times too large."}, "notes": ["The gradients are for atoms at rest. Vzz is the tensor's principal value of largest size. A coupling is the size of eQVzz/h, for the isotope's tabulated quadrupole moment Q (Stone, IAEA, INDC(NDS)-0833, 2021). A site's number counts its element's sites in the structure's order.", "Spin–orbit coupling is left out, which can move the gradients at and beside Cm. In our tests it moved some heavy elements' by next to nothing, and Bi's in Bi₂Se₃ by over half.", "The gradients are those of the magnetic state, whose order, uneven filling of the orbitals or slight distortion can give a site a gradient or an asymmetry that the structure's symmetry forbids. Where it makes a site's atoms differ, the largest is given. An NQR line leaves out the hyperfine field of that order, which would split it.", "The remaining notes are on the crystal's structure and ground state.", "Nearly all the compounds of Cm from which the hull is built are copies of like elements' compounds, so a missing competing phase is likelier than usual.", "In a wide-gap oxide of Ti, V, Nb, Ta, Mo or W, the gap in r²SCAN is typically 0 to 15% below the measured edge of absorption, by our tests.", "With spin–orbit coupling a gap in r²SCAN is usually too narrow, so it needn't be nearer the real one than the gap without.", "r²SCAN can choose the wrong magnetic order, or give one to a crystal that really has none."], "structure": {"cell": {"a": 5.219, "c": 11.263}, "sites": [["Li", "2a", 0, 0, 0], ["Cm", "2c", 0, 0.5, 0.25], ["Mo", "2b", 0, 0, 0.5], ["Mo", "2d", 0, 0.5, 0.75], ["O", "8g", 0.152, 0.2554, 0.8346], ["O", "8g", 0.1518, 0.7602, 0.4129]], "relaxed_in": "r²SCAN", "starting_structure": "a guess, made by putting other elements into another crystal's structure, with its cell estimated from like compounds, by learned potentials and a fit to DFT's volumes"}, "values": {"sites": {"Li": {"Vzz_1e21_V_per_m2": -0.033, "asymmetry": 0.0, "Vzz_axis": "along c", "isotope": "7Li", "quadrupole_coupling_size_MHz": 0.032, "highest_NQR_line_MHz": 0.016}, "Cm": {"Vzz_1e21_V_per_m2": null}, "Mo1": {"Vzz_1e21_V_per_m2": 4.23, "asymmetry": 0.0, "isotope": "95Mo", "quadrupole_coupling_size_MHz": 2.25, "highest_NQR_line_MHz": 0.675}, "Mo2": {"Vzz_1e21_V_per_m2": 8.11, "asymmetry": 0.0, "isotope": "95Mo", "quadrupole_coupling_size_MHz": 4.31, "highest_NQR_line_MHz": 1.29}, "O1": {"Vzz_1e21_V_per_m2": 2.74, "asymmetry": 0.4, "isotope": "17O", "quadrupole_coupling_size_MHz": 1.7, "highest_NQR_line_MHz": 0.494}, "O2": {"Vzz_1e21_V_per_m2": 2.84, "asymmetry": 0.43, "isotope": "17O", "quadrupole_coupling_size_MHz": 1.76, "highest_NQR_line_MHz": 0.51}}}, "ground_state": {"method": "r²SCAN", "program": "dft", "energy_above_hull_meV_per_atom": 8, "magnetic_order": "antiferromagnetic"}, "notes_on_the_results": {"notes": ["In 10²¹ V/m², Vzz comes out as −19.3 (asymmetry 0.00) at Cm. That isn't given as a value, since the f shell may be partly filled, and this calculation can't be relied on for which of its orbitals are filled."]}, "run_times": {"this_property": ["r²SCAN single point with electric field gradients (24 atoms, 128 k-points, spin-polarised): 57 s on 16 vCPUs (Intel Xeon)."]}}